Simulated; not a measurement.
{"formula": "La5Sc4Pt4", "space_group": "I4/m", "property": "plasma frequency and Fermi velocity", "method": {"name": "r²SCAN", "program": "The DFT code and BoltzTraP2 26.3.1", "known_error": "In our tests on 28 metals, its plasma frequencies missed the measured ones by 13% in the median and were mostly too high, most of all in the magnets Fe and FeSn, at 1.7 and 2.6 times the measured."}, "notes": ["BoltzTraP2 interpolated the bands from 3770 irreducible k-points. The sums over the Fermi surface are at 300 K, without spin–orbit coupling. The plasma frequency is Drude's, unscreened. All electrons are taken to have one mean free path λ, which isn't calculated. Correlations that make electrons heavier are left out.", "These are the figures of the magnetic order that is given, and can change much with that order.", "The remaining notes are on the crystal's structure and ground state.", "r²SCAN can give a metal moments that are too large, or that the real one lacks, and can choose the wrong order."], "caution": "The crystal's structure or ground state is in some doubt; see the notes after the results.", "structure": {"cell": {"a": 12.995, "c": 3.977}, "sites": [["La", "2a", 0, 0, 0], ["La", "8h", 0.3051, 0.3623, 0], ["Sc", "8h", 0.1116, 0.5851, 0], ["Pt", "8h", 0.0431, 0.2563, 0]], "relaxed_in": "r²SCAN", "starting_structure": "a calculated one from the Alexandria database"}, "values": {"plasma_frequency_eV": 2.18, "rms_fermi_velocity_1e5_m_per_s": 2.13, "resistivity_times_mean_free_path_1e-16_ohm_m2": 23.7, "lowest_plasma_frequency_eV": 2.12, "highest_plasma_frequency_eV": 2.28, "resistivity_times_mean_free_path_along_best_axis_1e-16_ohm_m2": 22.0, "resistivity_times_mean_free_path_along_worst_axis_1e-16_ohm_m2": 24.7}, "ground_state": {"method": "r²SCAN", "program": "dft", "energy_above_hull_meV_per_atom": 105, "magnetic_order": "antiferromagnetic", "kind_of_order_is_decided_in_this_method": false}, "notes_on_the_results": {"notes": ["The plasma frequency is 2.12 eV in the ab plane and 2.28 along c, with a root mean square of 2.18. On their own k-mesh, these sums have 1.04 states per eV and atom at the Fermi level.", "The resistivity times λ is 24.7 × 10⁻¹⁶ Ω m² in the ab plane and 22.0 along c, with a harmonic mean of 23.7.", "The remaining notes are on the crystal's structure and ground state.", "Started from a learned potential's guess instead, DFT relaxes the crystal into another form, with space group I4/m and 25.62 Å³ per atom, which is 24 meV per atom lower, and which the energy above the hull doesn't count."]}, "run_times": {"this_property": ["r²SCAN single point with band energies, 18 runs (13 atoms, 324 k-points, spin-polarised): from 4.0 min (bands at 95 k-points) to 16 min (bands at 471 k-points) on 16 vCPUs, summing to 2.9 h.", "BoltzTraP2, band interpolation and Boltzmann transport, 4 runs (13 atoms, 24 bands): from 4 s (95 irreducible k-points) to 14 s (1,302 irreducible k-points) on 4 vCPUs (AMD EPYC), summing to 32 s.", "BoltzTraP2, band interpolation and Boltzmann transport (13 atoms, 24 bands, 3,770 irreducible k-points): 44 s on 32 vCPUs (Intel Xeon).", "Together these used 47 vCPU-hours."]}}